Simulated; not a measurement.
{"series": "Adatoms on Au(111) under 3% of biaxial tension", "what_changes": "the adatom", "about": "These values are gathered from the members' own records, and the series may have further members that aren't given here. A pair of members is compared in the methods that have both. The methods disagree on it if two put it in opposite orders, each by more than any stated margin, and it's otherwise too close to tell if one is within that margin. Signs are counted likewise. A percentage is null where the mean size is within the margin. Agreement between methods doesn't show that they're right.", "quantities": [{"quantity": "barrier for hopping, in the easiest direction, in eV", "methods_and_checks": ["Plane-wave PAW in the DFT code. Sites and paths were searched on a learned potential that was corrected to each member's first method, and were converged in every semilocal one, while any hybrid's values are single points. A barrier for hopping is the highest saddle on the lowest route that was found from the adatom's lowest site to a copy of it, less that site's energy. On flat faces, mostly of metals, r²SCAN+rVV10's barriers have a median error of 26% against 87 measurements, which misses our mark of 20%. No strained, capped, alloyed or partly covered metal was among them."], "members": [{"member": "Al", "note": "Its own record lists a doubt, and the adatom is only metastable on the surface. A rearranged structure has an adsorption energy of -4.19 eV in r²SCAN+rVV10.", "r²SCAN+rVV10": 0.139, "PBEsol": 0.121, "RPBE": 0.142}, {"member": "Ti", "note": "Its own record lists a doubt, and the adatom is only metastable on the surface. A rearranged structure has an adsorption energy of -5.07 eV in r²SCAN+rVV10.", "r²SCAN+rVV10": 0.124, "PBEsol": 0.256}, {"member": "Mn", "r²SCAN+rVV10": 0.082, "PBEsol": 0.08, "RPBE": 0.066}, {"member": "Co", "r²SCAN+rVV10": 0.109, "PBEsol": 0.11, "RPBE": 0.071}, {"member": "Ni", "note": "Its own record lists a doubt.", "r²SCAN+rVV10": 0.113, "PBEsol": 0.171, "RPBE": 0.11}, {"member": "Cu", "note": "Its own record lists a doubt, and the adatom is only metastable on the surface.", "r²SCAN+rVV10": 0.108, "PBEsol": 0.122, "RPBE": 0.078}, {"member": "Mo", "note": "Its own record lists a doubt, and the adatom is only metastable on the surface. A rearranged structure has an adsorption energy of -3.78 eV in r²SCAN+rVV10.", "r²SCAN+rVV10": 0.08, "PBEsol": 0.115, "RPBE": 0.673}, {"member": "Ru", "note": "Its own record lists a doubt, and the adatom is only metastable on the surface. A rearranged structure has an adsorption energy of -4.31 eV in r²SCAN+rVV10.", "r²SCAN+rVV10": 0.114, "PBEsol": 0.121, "RPBE": 0.076}, {"member": "Ag", "r²SCAN+rVV10": 0.099, "PBEsol": 0.11, "RPBE": 0.078}, {"member": "W", "note": "Its own record lists a doubt, and the adatom is only metastable on the surface. A rearranged structure has an adsorption energy of -5.16 eV in r²SCAN+rVV10.", "r²SCAN+rVV10": 0.231, "PBEsol": 0.31, "RPBE": 0.184}, {"member": "Ir", "note": "Its own record lists a doubt, and the adatom is only metastable on the surface. A rearranged structure has an adsorption energy of -5.26 eV in r²SCAN+rVV10.", "r²SCAN+rVV10": 0.184, "PBEsol": 0.194, "RPBE": 0.156}, {"member": "Pt", "r²SCAN+rVV10": 0.227, "PBEsol": 0.226, "RPBE": 0.181}, {"member": "Au", "r²SCAN+rVV10": 0.174, "PBEsol": 0.177, "RPBE": 0.147}], "agreement": {"margin": 0.02, "all methods": {"on_each_member's_sign": {"agree": 13, "disagree": 0}, "on_each_pair's_order": {"agree": 35, "disagree": 13, "too_close_to_tell": 30}}, "PBEsol against r²SCAN+rVV10": {"on_each_member's_sign": {"agree": 13, "disagree": 0}, "on_each_pair's_order": {"agree": 45, "disagree": 4, "too_close_to_tell": 29}, "mean_difference": 0.0253, "mean_absolute_difference_as_percent_of_the_mean_size": 20.8, "mean_absolute_difference_in_changes_between_members_as_percent_of_their_mean_size": 74.5}, "RPBE against r²SCAN+rVV10": {"on_each_member's_sign": {"agree": 12, "disagree": 0}, "on_each_pair's_order": {"agree": 37, "disagree": 9, "too_close_to_tell": 20}, "mean_difference": 0.0252, "mean_absolute_difference_as_percent_of_the_mean_size": 53.6, "mean_absolute_difference_in_changes_between_members_as_percent_of_their_mean_size": 197.5}}}, {"quantity": "barrier for exchange with a surface atom, in eV", "methods_and_checks": ["Plane-wave PAW in the DFT code. Sites and paths were searched on a learned potential that was corrected to each member's first method, and were converged in every semilocal one, while any hybrid's values are single points. In an exchange the adatom takes a surface atom's place, and that atom becomes the adatom. On flat faces, mostly of metals, r²SCAN+rVV10's barriers have a median error of 26% against 87 measurements, which misses our mark of 20%. No strained, capped, alloyed or partly covered metal was among them."], "members": [{"member": "Al", "note": "Its own record lists a doubt, and the adatom is only metastable on the surface. A rearranged structure has an adsorption energy of -4.19 eV in r²SCAN+rVV10.", "r²SCAN+rVV10": 0.077, "PBEsol": 0.14, "RPBE": 0.008}, {"member": "Ti", "note": "Its own record lists a doubt, and the adatom is only metastable on the surface. A rearranged structure has an adsorption energy of -5.07 eV in r²SCAN+rVV10.", "r²SCAN+rVV10": 0.085, "PBEsol": 0.077}, {"member": "Mn", "r²SCAN+rVV10": 0.307, "PBEsol": 0.394, "RPBE": 0.043}, {"member": "Co", "r²SCAN+rVV10": 0.434, "PBEsol": 0.326, "RPBE": 0.167}, {"member": "Ni", "note": "Its own record lists a doubt.", "r²SCAN+rVV10": 0.299, "PBEsol": 0.263}, {"member": "Cu", "note": "Its own record lists a doubt, and the adatom is only metastable on the surface.", "r²SCAN+rVV10": 0.46, "PBEsol": 0.589, "RPBE": 0.256}, {"member": "Mo", "note": "Its own record lists a doubt, and the adatom is only metastable on the surface. A rearranged structure has an adsorption energy of -3.78 eV in r²SCAN+rVV10.", "r²SCAN+rVV10": 0.318, "PBEsol": 0.208, "RPBE": 0.028}, {"member": "Ru", "note": "Its own record lists a doubt, and the adatom is only metastable on the surface. A rearranged structure has an adsorption energy of -4.31 eV in r²SCAN+rVV10.", "r²SCAN+rVV10": 0.386, "PBEsol": 0.28, "RPBE": 0.087}, {"member": "Ta", "note": "Its own record lists a doubt, and the adatom is only metastable on the surface.", "r²SCAN+rVV10": 0.015, "PBEsol": 0.09}, {"member": "W", "note": "Its own record lists a doubt, and the adatom is only metastable on the surface. A rearranged structure has an adsorption energy of -5.16 eV in r²SCAN+rVV10.", "r²SCAN+rVV10": 0.071, "PBEsol": 0.034, "RPBE": 0.004}, {"member": "Ir", "note": "Its own record lists a doubt, and the adatom is only metastable on the surface. A rearranged structure has an adsorption energy of -5.26 eV in r²SCAN+rVV10.", "PBEsol": 0.06, "RPBE": 0.001}, {"member": "Pt", "r²SCAN+rVV10": 0.536, "PBEsol": 0.591, "RPBE": 0.379}], "agreement": {"margin": 0.02, "all methods": {"on_each_member's_sign": {"agree": 8, "disagree": 0, "too_close_to_tell": 4}, "on_each_pair's_order": {"agree": 48, "disagree": 3, "too_close_to_tell": 12}}, "r²SCAN+rVV10 against PBEsol": {"on_each_member's_sign": {"agree": 10, "disagree": 0, "too_close_to_tell": 1}, "on_each_pair's_order": {"agree": 43, "disagree": 3, "too_close_to_tell": 9}, "mean_difference": -0.000364, "mean_absolute_difference_as_percent_of_the_mean_size": 27.2, "mean_absolute_difference_in_changes_between_members_as_percent_of_their_mean_size": 45.4}, "RPBE against PBEsol": {"on_each_member's_sign": {"agree": 6, "disagree": 0, "too_close_to_tell": 3}, "on_each_pair's_order": {"agree": 28, "disagree": 2, "too_close_to_tell": 6}, "mean_difference": -0.183, "mean_absolute_difference_as_percent_of_the_mean_size": 62.9, "mean_absolute_difference_in_changes_between_members_as_percent_of_their_mean_size": 51.8}}}, {"quantity": "adsorption energy, in eV", "methods_and_checks": ["Plane-wave PAW in the DFT code. Sites and paths were searched on a learned potential that was corrected to each member's first method, and were converged in every semilocal one, while any hybrid's values are single points. An adsorption energy is from the clean slab and the free atom, and is negative where the atom binds. Against 26 measured adsorption energies of metal atoms, nearly all on metals, r²SCAN+rVV10's median error is 26% (0.53 eV; always guessing the measured median gives 15%), and it binds too strongly in 21. That misses our mark of 10%."], "members": [{"member": "Al", "note": "Its own record lists a doubt, and the adatom is only metastable on the surface. A rearranged structure has an adsorption energy of -4.19 eV in r²SCAN+rVV10.", "r²SCAN+rVV10": -3.909, "PBEsol": -3.993, "RPBE": -3.316}, {"member": "Ti", "note": "Its own record lists a doubt, and the adatom is only metastable on the surface. A rearranged structure has an adsorption energy of -5.07 eV in r²SCAN+rVV10.", "r²SCAN+rVV10": -3.925, "PBEsol": -4.615}, {"member": "Mn", "r²SCAN+rVV10": -3.013, "PBEsol": -3.176, "RPBE": -2.36}, {"member": "Co", "r²SCAN+rVV10": -3.307, "PBEsol": -3.448, "RPBE": -2.509}, {"member": "Ni", "note": "Its own record lists a doubt.", "r²SCAN+rVV10": -3.221, "PBEsol": -3.704, "RPBE": -2.678}, {"member": "Cu", "note": "Its own record lists a doubt, and the adatom is only metastable on the surface.", "r²SCAN+rVV10": -3.203, "PBEsol": -3.129, "RPBE": -2.302}, {"member": "Mo", "note": "Its own record lists a doubt, and the adatom is only metastable on the surface. A rearranged structure has an adsorption energy of -3.78 eV in r²SCAN+rVV10.", "r²SCAN+rVV10": -2.687, "PBEsol": -3.11, "RPBE": -2.822}, {"member": "Ru", "note": "Its own record lists a doubt, and the adatom is only metastable on the surface. A rearranged structure has an adsorption energy of -4.31 eV in r²SCAN+rVV10.", "r²SCAN+rVV10": -3.506, "PBEsol": -3.934, "RPBE": -2.785}, {"member": "Ag", "r²SCAN+rVV10": -2.654, "PBEsol": -2.538, "RPBE": -1.719}, {"member": "Ta", "note": "Its own record lists a doubt, and the adatom is only metastable on the surface.", "r²SCAN+rVV10": -4.918, "PBEsol": -5.397}, {"member": "W", "note": "Its own record lists a doubt, and the adatom is only metastable on the surface. A rearranged structure has an adsorption energy of -5.16 eV in r²SCAN+rVV10.", "r²SCAN+rVV10": -3.523, "PBEsol": -4.117, "RPBE": -3.033}, {"member": "Ir", "note": "Its own record lists a doubt, and the adatom is only metastable on the surface. A rearranged structure has an adsorption energy of -5.26 eV in r²SCAN+rVV10.", "r²SCAN+rVV10": -4.009, "PBEsol": -4.641, "RPBE": -3.381}, {"member": "Pt", "r²SCAN+rVV10": -4.498, "PBEsol": -4.672, "RPBE": -3.59}, {"member": "Au", "r²SCAN+rVV10": -3.217, "PBEsol": -3.073, "RPBE": -2.179}], "agreement": {"margin": 0.02, "all methods": {"on_each_member's_sign": {"agree": 14, "disagree": 0}, "on_each_pair's_order": {"agree": 76, "disagree": 10, "too_close_to_tell": 5}}, "PBEsol against r²SCAN+rVV10": {"on_each_member's_sign": {"agree": 14, "disagree": 0}, "on_each_pair's_order": {"agree": 80, "disagree": 5, "too_close_to_tell": 6}, "mean_difference": -0.283, "mean_absolute_difference_as_percent_of_the_mean_size": 9.3, "mean_absolute_difference_in_changes_between_members_as_percent_of_their_mean_size": 45.1}, "RPBE against r²SCAN+rVV10": {"on_each_member's_sign": {"agree": 12, "disagree": 0}, "on_each_pair's_order": {"agree": 53, "disagree": 9, "too_close_to_tell": 4}, "mean_difference": 0.673, "mean_absolute_difference_as_percent_of_the_mean_size": 20.5, "mean_absolute_difference_in_changes_between_members_as_percent_of_their_mean_size": 52.6}}}]}